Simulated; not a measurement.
{"formula": "Ag2VO3F", "space_group": "P2_1/c", "property": "elastic stiffness", "method": {"name": "r²SCAN, from the stresses under strains of about 1% with the atoms relaxed, at 0 K", "program": "dft", "known_error": "In our tests of r²SCAN on semiconductors and insulators without moments, the bulk modulus was typically 6% from the measured one (167 crystals), and the shear modulus 4%, mostly too high (57)."}, "notes": ["The constants are the independent ones, in Voigt's notation, with x along a and y in the plane of a and b.", "The first three moduli are a polycrystal's, as Hill's means of Reuss's and Voigt's bounds, and they give the sound speeds and the Debye temperature. The hydrostatic bulk modulus is a single crystal's, in the limit of zero pressure. The minimum conductivity is Cahill's estimate of what vibrations alone would carry in the same solid fully disordered, at high temperature, and isn't the crystal's.", "An elastically stable crystal can still have unstable vibrations.", "The remaining notes are on the crystal's structure and ground state.", "r²SCAN puts Cu's and Ag's filled d levels too high, so such a compound's gap is typically 0.8 to 1.5 eV too narrow, and can close."], "structure": {"cell": {"a": 5.614, "b": 10.415, "c": 13.689, "beta": 114.56}, "sites": [["Ag", "4e", 0.0808, 0.2456, 0.2741], ["Ag", "4e", 0.1647, 0.5259, 0.4092], ["Ag", "4e", 0.1768, 0.5486, 0.9343], ["Ag", "4e", 0.2622, 0.6991, 0.5859], ["V", "4e", 0.3878, 0.235, 0.0858], ["V", "4e", 0.4321, 0.5167, 0.2144], ["O", "4e", 0.1743, 0.1705, 0.9676], ["O", "4e", 0.1564, 0.6027, 0.1653], ["O", "4e", 0.3008, 0.107, 0.5948], ["O", "4e", 0.298, 0.7238, 0.4037], ["O", "4e", 0.3586, 0.1496, 0.1895], ["O", "4e", 0.3916, 0.0785, 0.8052], ["F", "4e", 0.2125, 0.5606, 0.7539], ["F", "4e", 0.4571, 0.1115, 0.3958]], "relaxed_in": "r²SCAN", "starting_structure": "a measured one from the Crystallography Open Database"}, "values": {"bulk_modulus_GPa": 76.6, "shear_modulus_GPa": 16.9, "young_modulus_GPa": 47.2, "poisson_ratio": 0.4, "elastically_stable": true, "elastic_constants_GPa": {"C11": 92.5, "C12": 69.0, "C13": 66.0, "C22": 119, "C23": 72.1, "C33": 89.5, "C44": 26.0, "C55": 16.2, "C66": 15.3, "C15": 10.4, "C25": 5.8, "C35": 5.5, "C46": -3.0}, "density_g_per_cm3": 6.09, "hydrostatic_bulk_modulus_GPa": 73.7, "bulk_modulus_bounds_GPa": [73.7, 79.5], "shear_modulus_bounds_GPa": [16.1, 17.8], "universal_anisotropy_index": 0.61, "bulk_over_shear_modulus": 4.53, "young_moduli_along_x_y_z_GPa": [37.4, 55.0, 34.5], "linear_compressibilities_along_x_y_z_per_TPa": [6.33, 1.7, 5.54], "longitudinal_sound_speed_km_per_s": 4.04, "transverse_sound_speed_km_per_s": 1.67, "mean_sound_speed_km_per_s": 1.89, "debye_temperature_K": 239, "minimum_lattice_thermal_conductivity_W_per_m_K": 0.74}, "ground_state": {"method": "r²SCAN", "program": "dft", "energy_above_hull_meV_per_atom": 0, "magnetic_order": "none"}, "run_times": {"this_property": ["r²SCAN relaxation in a fixed cell for the elastic constants, 9 runs (56 atoms, 36 k-points): from 50 s (4 steps) to 2.0 min (7 steps) on 16 vCPUs (AMD EPYC), summing to 13 min."]}}